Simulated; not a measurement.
{"formula": "BaAu2GeS4", "space_group": "I222", "property": "piezoelectric response", "method": {"name": "r²SCAN+rVV10, from the Berry phases and stresses of strained cells, the Born charges and the vibrations at Γ, at 0 K, with the response to a field in r²SCAN", "program": "dft", "known_error": "In our tests of r²SCAN on three crystals like wurtzite, d₃₃ was 2 to 20% from the measured one, and a soft crystal's coefficients, or those whose electrons' and atoms' parts largely cancel, can be much further off."}, "notes": ["The coefficients are the independent ones of one domain, in Voigt's notation, with x along a and y in the plane of a and b. e is for a held strain, and d for a free crystal. Both change sign in the inverted crystal.", "The values leave out spin–orbit coupling."], "caution": "Some of these results are doubtful; see the notes after them.", "structure": {"cell": {"a": 6.365, "b": 7.697, "c": 8.048}, "sites": [["Ba", "2a", 0, 0, 0], ["Au", "4j", 0, 0.5, 0.1805], ["Ge", "2c", 0, 0, 0.5], ["S", "8k", 0.1976, 0.1696, 0.6636]], "relaxed_in": "r²SCAN+rVV10", "starting_structure": "a calculated one, made by putting other elements into a structure from the Materials Project or the Crystallography Open Database and relaxing it with the learned potential PET-OMat"}, "values": {"largest_longitudinal_e_C_per_m2": 0.08, "largest_longitudinal_d_pC_per_N": null, "largest_shear_d_pC_per_N": 14.1, "size_of_hydrostatic_d_pC_per_N": 0.0, "largest_longitudinal_g_mV_m_per_N": null, "largest_thickness_coupling_k2_percent": 0.2, "largest_shear_thickness_coupling_k2_percent": 1.3, "largest_clamped_film_e31f_C_per_m2": 0.19, "largest_harvesting_figure_GPa": 0.35, "e_C_per_m2": {"e14": 0.08, "e25": -0.19, "e36": -0.09}, "d_pC_per_N": null, "elastic_constants_GPa": {"C11": 90.1, "C12": 36.4, "C13": 22.5, "C22": 40.9, "C23": 27.2, "C33": 53.1, "C44": 5.5, "C55": 13.5, "C66": 17.2}}, "ground_state": {"method": "r²SCAN+rVV10", "program": "dft", "energy_above_hull_meV_per_atom": 16, "magnetic_order": "none"}, "notes_on_the_results": {"notes": ["Strain coefficients, for a free crystal, as calculated but too unsure to count: d₁₄ = 13.8, d₂₅ = −14.1 and d₃₆ = −5.5 pC/N.", "The longitudinal e is largest in size along (x, y, z) = (0.58, 0.58, 0.58), at −0.08 C/m². Of that, −0.24 comes from the electrons with the atoms held, and +0.16 from the atoms' shifts, to which the vibration at 38 cm⁻¹ (55% Ba, 30% Au and 14% S, by kinetic energy) gives +0.12.", "A plate's most nearly longitudinal thickness vibration has a coupling k² of up to 0.2%, with the plate's normal along (x, y, z) = (0.45, 0.62, 0.64). Along it, the static permittivity with the cell held is 11.4, and the stiffness against stretching is 50 GPa. A shear thickness vibration's k² is up to 1.3%, with the normal along (x, y, z) = (0.00, 0.65, 0.76). Its motion is along (x, y, z) = (1.00, 0.00, 0.00), with an e of 0.14 C/m² in size and a stiffness at zero field of 15.0 GPa. The static permittivity along that normal is 10.8.", "In a film that its substrate holds in the plane, the transverse coefficient e₃₁,f, which is the charge on its faces for a stretch in the plane, is up to 0.19 C/m² in size, with the film's normal along (x, y, z) = (0.57, 0.64, 0.51). With that normal, e₃₁,f is +0.19 C/m² for a stretch along (x, y, z) = (0.80, −0.31, −0.51), against −0.02 for one across that. Of the +0.19, +0.18 comes from the electrons with the atoms held, and +0.01 from the atoms' shifts. The harvesting figure e₃₁,f²/ε is up to 0.35 GPa, with the normal along (x, y, z) = (0.57, 0.57, 0.58), where the film's relative permittivity is 11.6.", "The strain coefficients d are too unsure to count one by one, since together they would change by more than a quarter with C₁₁, C₂₂, … C₆₆ each 1 GPa stiffer and the vibrations stiffer by their likely error. Most of that change comes from the vibrations, the lowest of which is at 38 cm⁻¹. So stiffened, the largest longitudinal d would be 2.3 pC/N and a plate's largest voltage coefficient g would be 23.0 mV m/N. The largest shear coefficient is less sensitive, and is 14.1 pC/N in size, with the field along b. The crystal isn't polar, so an equal pressure on all sides gives no polarisation.", "Those oversensitive figures came out as follows: the largest longitudinal d 1.1 pC/N and a plate's largest g 10.9 mV m/N.", "The electrons' and the atoms' parts largely cancel, so e and the figures that follow from it are rough.", "The remaining notes are on the crystal's structure and ground state.", "The crystal lies 16 meV per atom above another structure of this formula, one built by analogy with a form of BaAu₂SnS₄, in space group C222_1.", "At its size, the gap in r²SCAN+rVV10 is typically 20 to 40% too narrow, by our tests, and can be under half the real one."]}, "run_times": {"this_property": ["r²SCAN+rVV10 finite-difference Γ-point phonons with their ground state (8 atoms, 5×5×5 k-mesh): 46 s on 16 vCPUs (AMD EPYC).", "r²SCAN DFPT permittivity and Born charges with their ground state (8 atoms, 5×5×5 k-mesh, further k-points of its own for the field's response): 24 s on 16 vCPUs (AMD EPYC).", "r²SCAN+rVV10 single point with Berry-phase polarisation, 7 runs (8 atoms, 6×6×6 k-mesh): 30 to 40 s each on 4 vCPUs (Intel Xeon), summing to 4.3 min.", "Together these used 36 vCPU-minutes."]}}